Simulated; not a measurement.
{"material": "amorphous La₀.₆Hf₀.₄O₁.₄₆N₀.₁₆ on 4H-SiC", "family": "amorphous insulators on GaN and silicon carbide", "design": {"channel": "4H-SiC", "host": "La", "guest": "Hf", "share": 0.4, "nitrogen": 0.1}, "what": "one periodic stack of amorphous La₀.₆Hf₀.₄O₁.₄₆N₀.₁₆ and 4H-SiC(0001), with two interfaces", "formula": "Hf14La21C120H24N7O61Si120", "method": "Quenched from the melt with the learned potential PET-MAD, and partly relaxed in r²SCAN with the channel's inner planes held. The barriers use this stack's line-up, HSE06 edges for the channel, and dielectric-dependent PBE0 edges for the vibrating glass. The channel is two mirrored halves, whose backs are capped with hydrogen and face each other across a gap.", "check_against_measurements": {"summary": "Barriers for holes were compared with 18 photoemission values from three groups, mostly of simple oxides on GaN. A change of insulator within one group's values was 0.63 eV off, against 1.03 eV for predicting no change, but among the metal oxides alone it was hardly better than predicting no change. Barriers for electrons failed the same check (1.6 eV off, no better than no change), and oxynitrides, the interface's own dipole and the other properties are unchecked.", "properties": {"barrier for holes": {"bar": "missed, with an error in a change of 0.63 eV, where 0.5 was allowed and predicting no change gives 1.03", "least_change_taken_as_resolved": "0.65 eV"}}, "failed": {"barrier for electrons": "an error in a change of 1.63 eV, against a bar of 0.50 and 1.60 for predicting no change"}}, "known_limit": "Against 12 measured cases on GaN and SiC, ten of this method's conduction edges were within about 0.8 eV, as often high as low. MgO's was about 3 eV too low, and that of an oxide of Al and Ti 1.5 eV too high. So a change in the barrier for electrons between insulators was no better than predicting none.", "caveats": ["By our own rule, a cell is partly crystallised if its cations' strongest Bragg peak is over half a perfect crystal's. Glassy ones have 0.15 to 0.4 of it, and some lie between.", "The hybrid's gaps of these glasses can miss those of real films by about 2 eV either way. Silica's is 9.9 eV against a measured 8.9 (Afanas'ev and Stesmans, 2000), and MgO's barriers on GaN are 2.3 eV for holes and 0.1 for electrons, against a measured 1.2 and 2.8 (Supardan and colleagues, 2019)."], "quench_ps": 13.8, "partly_crystallised": false, "strongest_bragg_peak_of_the_cations": 0.278, "barriers_ev": {"electrons": 0.219, "holes": 1.224}, "r2scan_gap_at_one_k_point_ev": 1.169, "largest_force_left_ev_angstrom": 0.209, "structure_from_learned_potential": {"lattice_angstrom": [[9.228, 5.328, 0.0], [-9.228, 5.328, 0.0], [0.0, 0.0, 45.719]], "sites_fractional": [["Si", 0.9963, 0.4967, 0.601], ["Si", 0.1647, 0.8323, 0.6006], ["Si", 0.0016, 0.9988, 0.6008], ["Si", 0.1637, 0.3316, 0.5982], ["Si", 0.3323, 0.6648, 0.6008], ["Si", 0.3316, 0.1664, 0.5992], ["Si", 0.4964, 0.4994, 0.5977], ["Si", 0.6664, 0.8324, 0.5997], ["Si", 0.496, 0.9947, 0.5978], ["Si", 0.661, 0.3251, 0.6003], ["Si", 0.8314, 0.6684, 0.5997], ["Si", 0.8304, 0.1646, 0.6025], ["C", 0.164, 0.6647, 0.5874], ["C", 0.3302, 0.9991, 0.5857], ["C", 0.1652, 0.1649, 0.5858], ["C", 0.3293, 0.4984, 0.5849], ["C", 0.4988, 0.8296, 0.5855], ["C", 0.4986, 0.3312, 0.5859], ["C", 0.6648, 0.6663, 0.5854], ["C", 0.8345, 0.0006, 0.5872], ["C", 0.6659, 0.1634, 0.586], ["C", 0.8292, 0.4969, 0.5873], ["C", 0.9995, 0.8332, 0.5861], ["C", 0.9957, 0.3306, 0.5865], ["Si", 0.166, 0.6662, 0.5452], ["Si", 0.3324, 0.9998, 0.5443], ["Si", 0.1662, 0.166, 0.5443], ["Si", 0.3324, 0.5001, 0.5441], ["Si", 0.4999, 0.8323, 0.5444], ["Si", 0.4999, 0.3326, 0.5443], ["Si", 0.6665, 0.667, 0.5443], ["Si", 0.8336, 0.0005, 0.5451], ["Si", 0.6673, 0.1664, 0.5446], ["Si", 0.8326, 0.4993, 0.5451], ["Si", 1.0, 0.8335, 0.5447], ["Si", 0.9986, 0.3327, 0.5448], ["C", 0.1667, 0.5, 0.5307], ["C", 0.3333, 0.8333, 0.5307], ["C", 0.1667, 1.0, 0.5307], ["C", 0.3333, 0.3333, 0.5307], ["C", 0.5, 0.6667, 0.5307], ["C", 0.5, 0.1667, 0.5307], ["C", 0.6667, 0.5, 0.5307], ["C", 0.8333, 0.8333, 0.5307], ["C", 0.6667, 1.0, 0.5307], ["C", 0.8333, 0.3333, 0.5307], ["C", 0.0, 0.6667, 0.5307], ["C", 0.0, 0.1667, 0.5307], ["Si", 0.1667, 0.5, 0.4893], ["Si", 0.3333, 0.8333, 0.4893], ["Si", 0.1667, 1.0, 0.4893], ["Si", 0.3333, 0.3333, 0.4893], ["Si", 0.5, 0.6667, 0.4893], ["Si", 0.5, 0.1667, 0.4893], ["Si", 0.6667, 0.5, 0.4893], ["Si", 0.8333, 0.8333, 0.4893], ["Si", 0.6667, 1.0, 0.4893], ["Si", 0.8333, 0.3333, 0.4893], ["Si", 0.0, 0.6667, 0.4893], ["Si", 0.0, 0.1667, 0.4893], ["C", 0.1667, 0.6667, 0.4755], ["C", 0.3333, 0.0, 0.4755], ["C", 0.1667, 0.1667, 0.4755], ["C", 0.3333, 0.5, 0.4755], ["C", 0.5, 0.8333, 0.4755], ["C", 0.5, 0.3333, 0.4755], ["C", 0.6667, 0.6667, 0.4755], ["C", 0.8333, 0.0, 0.4755], ["C", 0.6667, 0.1667, 0.4755], ["C", 0.8333, 0.5, 0.4755], ["C", 0.0, 0.8333, 0.4755], ["C", 0.0, 0.3333, 0.4755], ["Si", 0.1667, 0.6667, 0.4342], ["Si", 0.3333, 0.0, 0.4342], ["Si", 0.1667, 0.1667, 0.4342], ["Si", 0.3333, 0.5, 0.4342], ["Si", 0.5, 0.8333, 0.4342], ["Si", 0.5, 0.3333, 0.4342], ["Si", 0.6667, 0.6667, 0.4342], ["Si", 0.8333, 0.0, 0.4342], ["Si", 0.6667, 0.1667, 0.4342], ["Si", 0.8333, 0.5, 0.4342], ["Si", 0.0, 0.8333, 0.4342], ["Si", 0.0, 0.3333, 0.4342], ["C", 1.0, 0.5, 0.4205], ["C", 0.1667, 0.8333, 0.4205], ["C", 0.0, 0.0, 0.4205], ["C", 0.1667, 0.3333, 0.4205], ["C", 0.3333, 0.6667, 0.4205], ["C", 0.3333, 0.1667, 0.4205], ["C", 0.5, 0.5, 0.4205], ["C", 0.6667, 0.8333, 0.4205], ["C", 0.5, 1.0, 0.4205], ["C", 0.6667, 0.3333, 0.4205], ["C", 0.8333, 0.6667, 0.4205], ["C", 0.8333, 0.1667, 0.4205], ["Si", 1.0, 0.5, 0.3791], ["Si", 0.1667, 0.8333, 0.3791], ["Si", 0.0, 0.0, 0.3791], ["Si", 0.1667, 0.3333, 0.3791], ["Si", 0.3333, 0.6667, 0.3791], ["Si", 0.3333, 0.1667, 0.3791], ["Si", 0.5, 0.5, 0.3791], ["Si", 0.6667, 0.8333, 0.3791], ["Si", 0.5, 1.0, 0.3791], ["Si", 0.6667, 0.3333, 0.3791], ["Si", 0.8333, 0.6667, 0.3791], ["Si", 0.8333, 0.1667, 0.3791], ["C", 0.1667, 0.6667, 0.3653], ["C", 0.3333, 0.0, 0.3653], ["C", 0.1667, 0.1667, 0.3653], ["C", 0.3333, 0.5, 0.3653], ["C", 0.5, 0.8333, 0.3653], ["C", 0.5, 0.3333, 0.3653], ["C", 0.6667, 0.6667, 0.3653], ["C", 0.8333, 0.0, 0.3653], ["C", 0.6667, 0.1667, 0.3653], ["C", 0.8333, 0.5, 0.3653], ["C", 0.0, 0.8333, 0.3653], ["C", 0.0, 0.3333, 0.3653], ["H", 0.1667, 0.6667, 0.3419], ["H", 0.3333, 0.0, 0.3419], ["H", 0.1667, 0.1667, 0.3419], ["H", 0.3333, 0.5, 0.3419], ["H", 0.5, 0.8333, 0.3419], ["H", 0.5, 0.3333, 0.3419], ["H", 0.6667, 0.6667, 0.3419], ["H", 0.8333, 0.0, 0.3419], ["H", 0.6667, 0.1667, 0.3419], ["H", 0.8333, 0.5, 0.3419], ["H", 0.0, 0.8333, 0.3419], ["H", 0.0, 0.3333, 0.3419], ["Si", 0.999, 0.5028, 0.0004], ["Si", 0.166, 0.8308, 0.9988], ["Si", 0.9987, 0.0109, 0.9994], ["Si", 0.1668, 0.3411, 0.0006], ["Si", 0.3363, 0.669, 0.9991], ["Si", 0.3287, 0.1716, 0.9992], ["Si", 0.4979, 0.4982, 0.999], ["Si", 0.6693, 0.8433, 1.0], ["Si", 0.5007, 0.0047, 0.0079], ["Si", 0.6656, 0.3375, 0.9983], ["Si", 0.8318, 0.673, 0.9973], ["Si", 0.8383, 0.1754, 0.0022], ["C", 0.1684, 0.6681, 0.0134], ["C", 0.3311, 0.0025, 0.0125], ["C", 0.1653, 0.1721, 0.0139], ["C", 0.3358, 0.5044, 0.0138], ["C", 0.5003, 0.8367, 0.0139], ["C", 0.4987, 0.3334, 0.0134], ["C", 0.6647, 0.6711, 0.0122], ["C", 0.8333, 0.0051, 0.0147], ["C", 0.6674, 0.1719, 0.0143], ["C", 0.832, 0.5051, 0.0127], ["C", 0.0016, 0.8398, 0.0118], ["C", 0.0021, 0.3405, 0.0153], ["Si", 0.1665, 0.6662, 0.0548], ["Si", 0.3321, 0.0004, 0.0555], ["Si", 0.1664, 0.1678, 0.055], ["Si", 0.3337, 0.5006, 0.0549], ["Si", 0.5, 0.8329, 0.0559], ["Si", 0.4999, 0.3339, 0.0547], ["Si", 0.6666, 0.6672, 0.0542], ["Si", 0.8339, 0.0004, 0.0555], ["Si", 0.6672, 0.1683, 0.0561], ["Si", 0.8329, 0.5014, 0.0544], ["Si", 0.9998, 0.834, 0.0541], ["Si", 0.001, 0.3349, 0.0558], ["C", 0.1667, 0.5, 0.0687], ["C", 0.3333, 0.8333, 0.0687], ["C", 0.1667, 1.0, 0.0687], ["C", 0.3333, 0.3333, 0.0687], ["C", 0.5, 0.6667, 0.0687], ["C", 0.5, 0.1667, 0.0687], ["C", 0.6667, 0.5, 0.0687], ["C", 0.8333, 0.8333, 0.0687], ["C", 0.6667, 1.0, 0.0687], ["C", 0.8333, 0.3333, 0.0687], ["C", 0.0, 0.6667, 0.0687], ["C", 0.0, 0.1667, 0.0687], ["Si", 0.1667, 0.5, 0.1101], ["Si", 0.3333, 0.8333, 0.1101], ["Si", 0.1667, 1.0, 0.1101], ["Si", 0.3333, 0.3333, 0.1101], ["Si", 0.5, 0.6667, 0.1101], ["Si", 0.5, 0.1667, 0.1101], ["Si", 0.6667, 0.5, 0.1101], ["Si", 0.8333, 0.8333, 0.1101], ["Si", 0.6667, 1.0, 0.1101], ["Si", 0.8333, 0.3333, 0.1101], ["Si", 0.0, 0.6667, 0.1101], ["Si", 0.0, 0.1667, 0.1101], ["C", 0.1667, 0.6667, 0.1239], ["C", 0.3333, 0.0, 0.1239], ["C", 0.1667, 0.1667, 0.1239], ["C", 0.3333, 0.5, 0.1239], ["C", 0.5, 0.8333, 0.1239], ["C", 0.5, 0.3333, 0.1239], ["C", 0.6667, 0.6667, 0.1239], ["C", 0.8333, 0.0, 0.1239], ["C", 0.6667, 0.1667, 0.1239], ["C", 0.8333, 0.5, 0.1239], ["C", 0.0, 0.8333, 0.1239], ["C", 0.0, 0.3333, 0.1239], ["Si", 0.1667, 0.6667, 0.1652], ["Si", 0.3333, 0.0, 0.1652], ["Si", 0.1667, 0.1667, 0.1652], ["Si", 0.3333, 0.5, 0.1652], ["Si", 0.5, 0.8333, 0.1652], ["Si", 0.5, 0.3333, 0.1652], ["Si", 0.6667, 0.6667, 0.1652], ["Si", 0.8333, 0.0, 0.1652], ["Si", 0.6667, 0.1667, 0.1652], ["Si", 0.8333, 0.5, 0.1652], ["Si", 0.0, 0.8333, 0.1652], ["Si", 0.0, 0.3333, 0.1652], ["C", 1.0, 0.5, 0.1789], ["C", 0.1667, 0.8333, 0.1789], ["C", 0.0, 0.0, 0.1789], ["C", 0.1667, 0.3333, 0.1789], ["C", 0.3333, 0.6667, 0.1789], ["C", 0.3333, 0.1667, 0.1789], ["C", 0.5, 0.5, 0.1789], ["C", 0.6667, 0.8333, 0.1789], ["C", 0.5, 1.0, 0.1789], ["C", 0.6667, 0.3333, 0.1789], ["C", 0.8333, 0.6667, 0.1789], ["C", 0.8333, 0.1667, 0.1789], ["Si", 1.0, 0.5, 0.2203], ["Si", 0.1667, 0.8333, 0.2203], ["Si", 0.0, 0.0, 0.2203], ["Si", 0.1667, 0.3333, 0.2203], ["Si", 0.3333, 0.6667, 0.2203], ["Si", 0.3333, 0.1667, 0.2203], ["Si", 0.5, 0.5, 0.2203], ["Si", 0.6667, 0.8333, 0.2203], ["Si", 0.5, 1.0, 0.2203], ["Si", 0.6667, 0.3333, 0.2203], ["Si", 0.8333, 0.6667, 0.2203], ["Si", 0.8333, 0.1667, 0.2203], ["C", 0.1667, 0.6667, 0.2341], ["C", 0.3333, 0.0, 0.2341], ["C", 0.1667, 0.1667, 0.2341], ["C", 0.3333, 0.5, 0.2341], ["C", 0.5, 0.8333, 0.2341], ["C", 0.5, 0.3333, 0.2341], ["C", 0.6667, 0.6667, 0.2341], ["C", 0.8333, 0.0, 0.2341], ["C", 0.6667, 0.1667, 0.2341], ["C", 0.8333, 0.5, 0.2341], ["C", 0.0, 0.8333, 0.2341], ["C", 0.0, 0.3333, 0.2341], ["H", 0.1667, 0.6667, 0.2575], ["H", 0.3333, 0.0, 0.2575], ["H", 0.1667, 0.1667, 0.2575], ["H", 0.3333, 0.5, 0.2575], ["H", 0.5, 0.8333, 0.2575], ["H", 0.5, 0.3333, 0.2575], ["H", 0.6667, 0.6667, 0.2575], ["H", 0.8333, 0.0, 0.2575], ["H", 0.6667, 0.1667, 0.2575], ["H", 0.8333, 0.5, 0.2575], ["H", 0.0, 0.8333, 0.2575], ["H", 0.0, 0.3333, 0.2575], ["O", 0.4342, 0.3179, 0.813], ["O", 0.4921, 0.4805, 0.9635], ["O", 0.5911, 0.2945, 0.7542], ["Hf", 0.8468, 0.9798, 0.664], ["La", 0.3602, 0.9352, 0.7345], ["La", 0.2126, 0.0416, 0.8639], ["O", 0.8307, 0.6883, 0.9619], ["O", 0.6485, 0.9652, 0.6855], ["O", 0.9632, 0.9953, 0.7501], ["O", 0.162, 0.3276, 0.6346], ["O", 0.6193, 0.5597, 0.7764], ["O", 0.3739, 0.818, 0.8071], ["O", 0.9807, 0.7866, 0.7868], ["O", 0.3248, 0.1747, 0.6363], ["O", 0.1192, 0.9217, 0.703], ["O", 0.5494, 0.928, 0.7612], ["La", 0.4851, 0.2903, 0.9288], ["O", 0.9971, 0.4998, 0.964], ["Hf", 0.8079, 0.0418, 0.9367], ["O", 0.4483, 0.219, 0.8762], ["O", 0.1693, 0.8175, 0.9632], ["N", 0.8565, 0.4595, 0.7798], ["O", 0.9755, 0.1882, 0.9088], ["O", 0.6591, 0.8394, 0.8173], ["La", 0.0239, 0.8713, 0.933], ["O", 0.519, 0.4898, 0.6843], ["O", 0.6492, 0.303, 0.6367], ["O", 0.2894, 0.202, 0.6941], ["N", 0.3438, 0.5193, 0.8274], ["O", 0.9473, 0.8695, 0.8546], ["O", 0.7717, 0.5405, 0.7183], ["O", 0.2264, 0.4367, 0.6846], ["Hf", 0.7865, 0.3715, 0.7339], ["O", 0.7142, 0.4647, 0.8392], ["O", 0.8068, 0.8468, 0.6982], ["La", 0.1601, 0.4747, 0.7321], ["O", 0.6752, 0.2431, 0.6996], ["Hf", 0.5912, 0.9892, 0.8046], ["O", 0.1683, 0.7017, 0.7462], ["O", 0.1921, 0.1055, 0.9089], ["O", 0.6509, 0.514, 0.9019], ["La", 0.9302, 0.95, 0.8029], ["La", 0.4965, 0.4668, 0.8591], ["La", 0.4962, 0.4316, 0.7313], ["La", 0.6657, 0.2277, 0.8627], ["O", 0.9625, 0.4393, 0.6979], ["La", 0.0955, 0.6601, 0.7953], ["O", 0.8985, 0.272, 0.7477], ["O", 0.1665, 0.3536, 0.9653], ["O", 0.5624, 0.9836, 0.8512], ["Hf", 0.2348, 0.9986, 0.6664], ["O", 0.8313, 0.6774, 0.635], ["N", 0.6678, 0.3294, 0.9612], ["O", 0.6777, 0.8364, 0.6359], ["Hf", 0.8289, 0.3322, 0.9387], ["O", 0.5537, 0.7235, 0.8792], ["O", 0.1427, 0.8024, 0.8962], ["O", 0.1681, 0.8462, 0.6364], ["O", 0.9693, 0.158, 0.6917], ["La", 0.7602, 0.9306, 0.8663], ["O", 0.2526, 0.0434, 0.7554], ["La", 0.7836, 0.5077, 0.6666], ["O", 0.9862, 0.4812, 0.6372], ["La", 0.5886, 0.6634, 0.9291], ["Hf", 0.883, 0.2889, 0.7941], ["O", 0.6446, 0.2, 0.8084], ["N", 0.2454, 0.3137, 0.7557], ["Hf", 0.1621, 0.1256, 0.7319], ["Hf", 0.6191, 0.114, 0.6638], ["O", 0.4883, 0.9878, 0.633], ["La", 0.4957, 0.7017, 0.6722], ["N", 0.846, 0.1921, 0.966], ["Hf", 0.0141, 0.3417, 0.6651], ["La", 0.091, 0.3776, 0.861], ["La", 0.4827, 0.6737, 0.7817], ["Hf", 0.2559, 0.329, 0.8019], ["O", 0.3529, 0.6784, 0.9637], ["O", 0.4227, 0.6224, 0.7328], ["O", 0.7082, 0.1366, 0.9133], ["La", 0.9131, 0.6289, 0.8706], ["O", 0.4833, 0.4944, 0.633], ["O", 0.0969, 0.6008, 0.8478], ["O", 0.3419, 0.6643, 0.636], ["O", 0.6702, 0.8684, 0.9643], ["O", 0.0956, 0.4047, 0.7963], ["Hf", 0.3345, 0.3513, 0.6617], ["La", 0.9396, 0.767, 0.7344], ["O", 0.8018, 0.0735, 0.788], ["O", 0.9418, 0.4644, 0.9031], ["La", 0.1791, 0.635, 0.9299], ["O", 0.3109, 0.1649, 0.9639], ["N", 0.2748, 0.436, 0.9007], ["La", 0.7758, 0.0287, 0.7319], ["O", 0.8092, 0.8753, 0.9129], ["O", 0.9879, 0.0291, 0.9633], ["O", 0.0099, 0.0014, 0.6374], ["Hf", 0.6463, 0.4, 0.7949], ["O", 0.8706, 0.2333, 0.8404], ["La", 0.3671, 0.7318, 0.8537], ["O", 0.1263, 0.1683, 0.8302], ["O", 0.4035, 0.0056, 0.6848], ["N", 0.8281, 0.1633, 0.6416], ["Hf", 0.1658, 0.2655, 0.9272]]}, "structure_after_r2scan": {"lattice_angstrom": [[9.228, 5.328, 0.0], [-9.228, 5.328, 0.0], [0.0, 0.0, 45.719]], "sites_fractional": [["Si", 0.9985, 0.4953, 0.601], ["Si", 0.1649, 0.8297, 0.5998], ["Si", 0.0026, 0.9968, 0.5991], ["Si", 0.166, 0.33, 0.5977], ["Si", 0.3356, 0.6652, 0.6014], ["Si", 0.332, 0.1637, 0.5983], ["Si", 0.4969, 0.4983, 0.5976], ["Si", 0.6666, 0.8322, 0.5986], ["Si", 0.4963, 0.9962, 0.5978], ["Si", 0.6633, 0.3257, 0.6002], ["Si", 0.8311, 0.6663, 0.5994], ["Si", 0.8315, 0.163, 0.6018], ["C", 0.166, 0.663, 0.5874], ["C", 0.3302, 0.9972, 0.5851], ["C", 0.1665, 0.164, 0.585], ["C", 0.3306, 0.4982, 0.5849], ["C", 0.4994, 0.831, 0.5855], ["C", 0.4996, 0.3305, 0.5858], ["C", 0.6646, 0.665, 0.5851], ["C", 0.8352, 0.9993, 0.5863], ["C", 0.6667, 0.1632, 0.5858], ["C", 0.8315, 0.4965, 0.5871], ["C", 0.9996, 0.8304, 0.5855], ["C", 0.9977, 0.3297, 0.5864], ["Si", 0.1664, 0.6657, 0.5453], ["Si", 0.3324, 0.9995, 0.5441], ["Si", 0.1665, 0.1659, 0.544], ["Si", 0.3326, 0.5002, 0.5442], ["Si", 0.4997, 0.8325, 0.5445], ["Si", 0.5001, 0.3326, 0.5444], ["Si", 0.6663, 0.6666, 0.5442], ["Si", 0.8337, 0.0004, 0.5447], ["Si", 0.6674, 0.1663, 0.5446], ["Si", 0.833, 0.4992, 0.5451], ["Si", 1.0, 0.8328, 0.5444], ["Si", 0.999, 0.3325, 0.5448], ["C", 0.1667, 0.5, 0.5307], ["C", 0.3333, 0.8333, 0.5307], ["C", 0.1667, 1.0, 0.5307], ["C", 0.3333, 0.3333, 0.5307], ["C", 0.5, 0.6667, 0.5307], ["C", 0.5, 0.1667, 0.5307], ["C", 0.6667, 0.5, 0.5307], ["C", 0.8333, 0.8333, 0.5307], ["C", 0.6667, 1.0, 0.5307], ["C", 0.8333, 0.3333, 0.5307], ["C", 0.0, 0.6667, 0.5307], ["C", 0.0, 0.1667, 0.5307], ["Si", 0.1667, 0.5, 0.4893], ["Si", 0.3333, 0.8333, 0.4893], ["Si", 0.1667, 1.0, 0.4893], ["Si", 0.3333, 0.3333, 0.4893], ["Si", 0.5, 0.6667, 0.4893], ["Si", 0.5, 0.1667, 0.4893], ["Si", 0.6667, 0.5, 0.4893], ["Si", 0.8333, 0.8333, 0.4893], ["Si", 0.6667, 1.0, 0.4893], ["Si", 0.8333, 0.3333, 0.4893], ["Si", 0.0, 0.6667, 0.4893], ["Si", 0.0, 0.1667, 0.4893], ["C", 0.1667, 0.6667, 0.4755], ["C", 0.3333, 0.0, 0.4755], ["C", 0.1667, 0.1667, 0.4755], ["C", 0.3333, 0.5, 0.4755], ["C", 0.5, 0.8333, 0.4755], ["C", 0.5, 0.3333, 0.4755], ["C", 0.6667, 0.6667, 0.4755], ["C", 0.8333, 0.0, 0.4755], ["C", 0.6667, 0.1667, 0.4755], ["C", 0.8333, 0.5, 0.4755], ["C", 0.0, 0.8333, 0.4755], ["C", 0.0, 0.3333, 0.4755], ["Si", 0.1667, 0.6667, 0.4342], ["Si", 0.3333, 0.0, 0.4342], ["Si", 0.1667, 0.1667, 0.4342], ["Si", 0.3333, 0.5, 0.4342], ["Si", 0.5, 0.8333, 0.4342], ["Si", 0.5, 0.3333, 0.4342], ["Si", 0.6667, 0.6667, 0.4342], ["Si", 0.8333, 0.0, 0.4342], ["Si", 0.6667, 0.1667, 0.4342], ["Si", 0.8333, 0.5, 0.4342], ["Si", 0.0, 0.8333, 0.4342], ["Si", 0.0, 0.3333, 0.4342], ["C", 1.0, 0.5, 0.4205], ["C", 0.1667, 0.8333, 0.4205], ["C", 0.0, 0.0, 0.4205], ["C", 0.1667, 0.3333, 0.4205], ["C", 0.3333, 0.6667, 0.4205], ["C", 0.3333, 0.1667, 0.4205], ["C", 0.5, 0.5, 0.4205], ["C", 0.6667, 0.8333, 0.4205], ["C", 0.5, 1.0, 0.4205], ["C", 0.6667, 0.3333, 0.4205], ["C", 0.8333, 0.6667, 0.4205], ["C", 0.8333, 0.1667, 0.4205], ["Si", 1.0, 0.5, 0.3791], ["Si", 0.1667, 0.8333, 0.3791], ["Si", 0.0, 0.0, 0.3791], ["Si", 0.1667, 0.3333, 0.3791], ["Si", 0.3333, 0.6667, 0.3791], ["Si", 0.3333, 0.1667, 0.3791], ["Si", 0.5, 0.5, 0.3791], ["Si", 0.6667, 0.8333, 0.3791], ["Si", 0.5, 1.0, 0.3791], ["Si", 0.6667, 0.3333, 0.3791], ["Si", 0.8333, 0.6667, 0.3791], ["Si", 0.8333, 0.1667, 0.3791], ["C", 0.1667, 0.6667, 0.3653], ["C", 0.3333, 0.0, 0.3653], ["C", 0.1667, 0.1667, 0.3653], ["C", 0.3333, 0.5, 0.3653], ["C", 0.5, 0.8333, 0.3653], ["C", 0.5, 0.3333, 0.3653], ["C", 0.6667, 0.6667, 0.3653], ["C", 0.8333, 0.0, 0.3653], ["C", 0.6667, 0.1667, 0.3653], ["C", 0.8333, 0.5, 0.3653], ["C", 0.0, 0.8333, 0.3653], ["C", 0.0, 0.3333, 0.3653], ["H", 0.1667, 0.6667, 0.3419], ["H", 0.3333, 0.0, 0.3419], ["H", 0.1667, 0.1667, 0.3419], ["H", 0.3333, 0.5, 0.3419], ["H", 0.5, 0.8333, 0.3419], ["H", 0.5, 0.3333, 0.3419], ["H", 0.6667, 0.6667, 0.3419], ["H", 0.8333, 0.0, 0.3419], ["H", 0.6667, 0.1667, 0.3419], ["H", 0.8333, 0.5, 0.3419], ["H", 0.0, 0.8333, 0.3419], ["H", 0.0, 0.3333, 0.3419], ["Si", 0.9983, 0.5008, 0.0005], ["Si", 0.1691, 0.8292, 0.999], ["Si", 0.9999, 0.0082, 0.9994], ["Si", 0.1667, 0.3405, 0.0002], ["Si", 0.3375, 0.6674, 0.9996], ["Si", 0.3289, 0.1721, 0.9989], ["Si", 0.4979, 0.4961, 0.9992], ["Si", 0.6693, 0.8398, 0.9992], ["Si", 0.5018, 0.0037, 0.0076], ["Si", 0.6647, 0.3333, 0.9985], ["Si", 0.8318, 0.6693, 0.9975], ["Si", 0.8384, 0.1721, 0.0019], ["C", 0.1685, 0.6658, 0.0136], ["C", 0.3324, 0.0028, 0.0123], ["C", 0.1653, 0.1712, 0.0137], ["C", 0.3358, 0.5023, 0.0139], ["C", 0.5014, 0.836, 0.0138], ["C", 0.4988, 0.3317, 0.0135], ["C", 0.6653, 0.6691, 0.0122], ["C", 0.8336, 0.002, 0.0144], ["C", 0.6685, 0.1697, 0.0145], ["C", 0.8316, 0.5026, 0.0128], ["C", 0.0026, 0.8374, 0.0115], ["C", 0.0018, 0.3385, 0.0151], ["Si", 0.1663, 0.6655, 0.0548], ["Si", 0.3326, 0.0007, 0.0554], ["Si", 0.1664, 0.168, 0.0548], ["Si", 0.3334, 0.5, 0.0549], ["Si", 0.5004, 0.833, 0.0558], ["Si", 0.4997, 0.3332, 0.0546], ["Si", 0.6666, 0.667, 0.0541], ["Si", 0.8338, 0.9999, 0.0552], ["Si", 0.6673, 0.1677, 0.056], ["Si", 0.8325, 0.5007, 0.0543], ["Si", 1.0, 0.8336, 0.0539], ["Si", 0.0009, 0.3345, 0.0555], ["C", 0.1667, 0.5, 0.0687], ["C", 0.3333, 0.8333, 0.0687], ["C", 0.1667, 1.0, 0.0687], ["C", 0.3333, 0.3333, 0.0687], ["C", 0.5, 0.6667, 0.0687], ["C", 0.5, 0.1667, 0.0687], ["C", 0.6667, 0.5, 0.0687], ["C", 0.8333, 0.8333, 0.0687], ["C", 0.6667, 1.0, 0.0687], ["C", 0.8333, 0.3333, 0.0687], ["C", 0.0, 0.6667, 0.0687], ["C", 0.0, 0.1667, 0.0687], ["Si", 0.1667, 0.5, 0.1101], ["Si", 0.3333, 0.8333, 0.1101], ["Si", 0.1667, 1.0, 0.1101], ["Si", 0.3333, 0.3333, 0.1101], ["Si", 0.5, 0.6667, 0.1101], ["Si", 0.5, 0.1667, 0.1101], ["Si", 0.6667, 0.5, 0.1101], ["Si", 0.8333, 0.8333, 0.1101], ["Si", 0.6667, 1.0, 0.1101], ["Si", 0.8333, 0.3333, 0.1101], ["Si", 0.0, 0.6667, 0.1101], ["Si", 0.0, 0.1667, 0.1101], ["C", 0.1667, 0.6667, 0.1239], ["C", 0.3333, 0.0, 0.1239], ["C", 0.1667, 0.1667, 0.1239], ["C", 0.3333, 0.5, 0.1239], ["C", 0.5, 0.8333, 0.1239], ["C", 0.5, 0.3333, 0.1239], ["C", 0.6667, 0.6667, 0.1239], ["C", 0.8333, 0.0, 0.1239], ["C", 0.6667, 0.1667, 0.1239], ["C", 0.8333, 0.5, 0.1239], ["C", 0.0, 0.8333, 0.1239], ["C", 0.0, 0.3333, 0.1239], ["Si", 0.1667, 0.6667, 0.1652], ["Si", 0.3333, 0.0, 0.1652], ["Si", 0.1667, 0.1667, 0.1652], ["Si", 0.3333, 0.5, 0.1652], ["Si", 0.5, 0.8333, 0.1652], ["Si", 0.5, 0.3333, 0.1652], ["Si", 0.6667, 0.6667, 0.1652], ["Si", 0.8333, 0.0, 0.1652], ["Si", 0.6667, 0.1667, 0.1652], ["Si", 0.8333, 0.5, 0.1652], ["Si", 0.0, 0.8333, 0.1652], ["Si", 0.0, 0.3333, 0.1652], ["C", 1.0, 0.5, 0.1789], ["C", 0.1667, 0.8333, 0.1789], ["C", 0.0, 0.0, 0.1789], ["C", 0.1667, 0.3333, 0.1789], ["C", 0.3333, 0.6667, 0.1789], ["C", 0.3333, 0.1667, 0.1789], ["C", 0.5, 0.5, 0.1789], ["C", 0.6667, 0.8333, 0.1789], ["C", 0.5, 1.0, 0.1789], ["C", 0.6667, 0.3333, 0.1789], ["C", 0.8333, 0.6667, 0.1789], ["C", 0.8333, 0.1667, 0.1789], ["Si", 1.0, 0.5, 0.2203], ["Si", 0.1667, 0.8333, 0.2203], ["Si", 0.0, 0.0, 0.2203], ["Si", 0.1667, 0.3333, 0.2203], ["Si", 0.3333, 0.6667, 0.2203], ["Si", 0.3333, 0.1667, 0.2203], ["Si", 0.5, 0.5, 0.2203], ["Si", 0.6667, 0.8333, 0.2203], ["Si", 0.5, 1.0, 0.2203], ["Si", 0.6667, 0.3333, 0.2203], ["Si", 0.8333, 0.6667, 0.2203], ["Si", 0.8333, 0.1667, 0.2203], ["C", 0.1667, 0.6667, 0.2341], ["C", 0.3333, 0.0, 0.2341], ["C", 0.1667, 0.1667, 0.2341], ["C", 0.3333, 0.5, 0.2341], ["C", 0.5, 0.8333, 0.2341], ["C", 0.5, 0.3333, 0.2341], ["C", 0.6667, 0.6667, 0.2341], ["C", 0.8333, 0.0, 0.2341], ["C", 0.6667, 0.1667, 0.2341], ["C", 0.8333, 0.5, 0.2341], ["C", 0.0, 0.8333, 0.2341], ["C", 0.0, 0.3333, 0.2341], ["H", 0.1667, 0.6667, 0.2575], ["H", 0.3333, 0.0, 0.2575], ["H", 0.1667, 0.1667, 0.2575], ["H", 0.3333, 0.5, 0.2575], ["H", 0.5, 0.8333, 0.2575], ["H", 0.5, 0.3333, 0.2575], ["H", 0.6667, 0.6667, 0.2575], ["H", 0.8333, 0.0, 0.2575], ["H", 0.6667, 0.1667, 0.2575], ["H", 0.8333, 0.5, 0.2575], ["H", 0.0, 0.8333, 0.2575], ["H", 0.0, 0.3333, 0.2575], ["O", 0.4566, 0.2858, 0.8123], ["O", 0.4923, 0.4754, 0.964], ["O", 0.6133, 0.2655, 0.7533], ["Hf", 0.853, 0.9764, 0.6613], ["La", 0.398, 0.8948, 0.7313], ["La", 0.2285, 0.0096, 0.8647], ["O", 0.8312, 0.6793, 0.9619], ["O", 0.6481, 0.9639, 0.688], ["O", 0.9872, 0.951, 0.7496], ["O", 0.1671, 0.3214, 0.634], ["O", 0.6425, 0.5284, 0.7761], ["O", 0.4036, 0.7855, 0.8068], ["O", 0.0282, 0.7617, 0.7903], ["O", 0.3254, 0.1655, 0.6353], ["O", 0.1203, 0.8985, 0.7002], ["O", 0.5805, 0.8966, 0.7606], ["La", 0.4886, 0.2572, 0.9268], ["O", 0.9939, 0.4957, 0.9641], ["Hf", 0.8178, 0.0338, 0.9366], ["O", 0.4659, 0.1852, 0.8756], ["O", 0.1799, 0.8163, 0.9637], ["N", 0.883, 0.4341, 0.7782], ["O", 0.9928, 0.1701, 0.9092], ["O", 0.6871, 0.8085, 0.8163], ["La", 0.0354, 0.8621, 0.9338], ["O", 0.5328, 0.4668, 0.6832], ["O", 0.6563, 0.3067, 0.6364], ["O", 0.2936, 0.1847, 0.6932], ["N", 0.3664, 0.4878, 0.8272], ["O", 0.9659, 0.8385, 0.8547], ["O", 0.7986, 0.5302, 0.7201], ["O", 0.2388, 0.4266, 0.6836], ["Hf", 0.8087, 0.3502, 0.7317], ["O", 0.7377, 0.4338, 0.8384], ["O", 0.7906, 0.8256, 0.6924], ["La", 0.1757, 0.4359, 0.7319], ["O", 0.685, 0.2609, 0.6954], ["Hf", 0.6206, 0.958, 0.8039], ["O", 0.1922, 0.67, 0.7458], ["O", 0.206, 0.0847, 0.9089], ["O", 0.6706, 0.4754, 0.9025], ["La", 0.9539, 0.9149, 0.8026], ["La", 0.5251, 0.4384, 0.8578], ["La", 0.5166, 0.3999, 0.7297], ["La", 0.6875, 0.1987, 0.862], ["O", 0.9835, 0.4287, 0.6994], ["La", 0.1333, 0.6241, 0.7968], ["O", 0.9075, 0.2374, 0.7462], ["O", 0.1658, 0.3534, 0.9647], ["O", 0.5919, 0.9543, 0.8506], ["Hf", 0.2482, 0.9886, 0.6657], ["O", 0.8268, 0.6729, 0.6346], ["N", 0.6652, 0.316, 0.9616], ["O", 0.6773, 0.8392, 0.6347], ["Hf", 0.8308, 0.3253, 0.9392], ["O", 0.589, 0.6882, 0.8773], ["O", 0.145, 0.7788, 0.8981], ["O", 0.1687, 0.8384, 0.6356], ["O", 0.9742, 0.1475, 0.6896], ["La", 0.7897, 0.9074, 0.8655], ["O", 0.2777, 0.9937, 0.7518], ["La", 0.7931, 0.5086, 0.6669], ["O", 0.9901, 0.4762, 0.6374], ["La", 0.6171, 0.6405, 0.9292], ["Hf", 0.9058, 0.2593, 0.7924], ["O", 0.6711, 0.1692, 0.8067], ["N", 0.2694, 0.2752, 0.7561], ["Hf", 0.1868, 0.0852, 0.7319], ["Hf", 0.6266, 0.1115, 0.6638], ["O", 0.4856, 0.9977, 0.633], ["La", 0.5168, 0.6876, 0.6717], ["N", 0.8483, 0.1856, 0.9655], ["Hf", 0.0235, 0.3359, 0.6641], ["La", 0.1085, 0.349, 0.864], ["La", 0.5075, 0.6404, 0.7807], ["Hf", 0.2782, 0.2961, 0.802], ["O", 0.3568, 0.6765, 0.9643], ["O", 0.4383, 0.5944, 0.7324], ["O", 0.7185, 0.1311, 0.9132], ["La", 0.9358, 0.6024, 0.8696], ["O", 0.4835, 0.4929, 0.6331], ["O", 0.1303, 0.5795, 0.8494], ["O", 0.353, 0.667, 0.6366], ["O", 0.6737, 0.8588, 0.9633], ["O", 0.1201, 0.3765, 0.7936], ["Hf", 0.3412, 0.338, 0.6611], ["La", 0.9961, 0.7303, 0.7384], ["O", 0.8324, 0.0444, 0.7878], ["O", 0.9602, 0.4406, 0.9029], ["La", 0.1863, 0.6155, 0.931], ["O", 0.3079, 0.1693, 0.9632], ["N", 0.2963, 0.4078, 0.9022], ["La", 0.8015, 0.9921, 0.7305], ["O", 0.8224, 0.8659, 0.9136], ["O", 0.9935, 0.0256, 0.9631], ["O", 0.0116, 0.9981, 0.6353], ["Hf", 0.6699, 0.3683, 0.7936], ["O", 0.897, 0.2088, 0.8401], ["La", 0.4002, 0.6978, 0.8535], ["O", 0.1469, 0.1333, 0.8292], ["O", 0.4148, 0.9999, 0.686], ["N", 0.8312, 0.1588, 0.6408], ["Hf", 0.1811, 0.2461, 0.9302]]}, "definitions": "The barrier for holes is the channel's valence edge less the insulator's, and that for electrons is the insulator's conduction edge less the channel's. By our own rule, the glass's valence edge passes over one filled level for every 20 anions, which in oxides usually puts it 0.2 to 0.7 eV under the highest, and with nitrogen can put it further. Its conduction edge passes over up to as many empty levels that are spread over fewer than ten atoms.", "run_times": ["r²SCAN and HSE06 on the channel's crystal (8 atoms): 8 s on 16 vCPUs (Intel Xeon).", "melt, quench and vibrations of the glass with PET-MAD, 6 runs (97 atoms): 1,845 to 2,354 s each on 4 vCPUs (AMD EPYC).", "r²SCAN relaxation of the glass in the DFT code, 6 runs (97 atoms): 405 to 953 s each on 16 vCPUs (AMD EPYC, Intel Xeon).", "levels of the glass in the DFT code, once with HSE06 and twice with dielectric-dependent PBE0, 6 runs (97 atoms): 450 to 757 s each on 16 vCPUs (AMD EPYC, Intel Xeon).", "melt and quench of the insulator on the channel with PET-MAD, 10 runs (271 atoms): 576 to 1,571 s each on 16 vCPUs (AMD EPYC, Intel Xeon).", "r²SCAN relaxation of the stack in the DFT code, 10 runs (367 atoms): 285 to 672 s each on 16 vCPUs (AMD EPYC, Intel Xeon)."]}